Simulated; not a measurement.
{"formula": "Y2RhAs2", "space_group": "P6_3/mmc", "property": "Bader charges", "method": {"name": "r²SCAN, with Bader's analysis of the density", "program": "our DFT code", "known_error": "In our tests on over 100 crystals, our DFT code's and VASP's mean charges of an element differed by 0.01 e in the median, and by about 0.3 e at most, in perchlorates, where our DFT code's match a calculation with all the electrons."}, "notes": ["Sites are numbered by element in the order of the structure's list, and are given only where an element's atoms differ by 0.05 e or more.", "A Bader charge is not an oxidation state: in a salt it's usually smaller, and in an alloy it also counts how the atoms share the space.", "Our own script averages the atoms' charges, and gives any maximum of the density on a bond between two like atoms of a non-metal or metalloid to those atoms.", "Electrons between the atoms, as in an electride, count as an atom's unless the density has a maximum there."], "structure": {"cell": {"a": 4.158, "c": 14.663}, "sites": [["Y", "4f", "1/3", "2/3", 0.6149], ["Rh", "2b", 0, 0, 0.25], ["As", "2a", 0, 0, 0], ["As", "2c", "1/3", "2/3", 0.25]], "relaxed_in": "r²SCAN", "starting_structure": "a calculated one from the Alexandria database"}, "values": {"mean_charges_e": {"Y": 1.82, "Rh": -0.91, "As": -1.37}, "charges_of_unlike_sites_e": {"As1": -1.84, "As2": -0.89}, "mean_basin_volumes_Å3": {"Y": 15.6, "Rh": 21.2, "As": 28.6}}, "ground_state": {"method": "r²SCAN", "program": "our DFT code", "energy_above_hull_meV_per_atom": 92, "magnetic_order": "none"}, "run_times": {"this_property": ["Our DFT code, r²SCAN single point with Bader charges (10 atoms, 576 k-points): 28 s on 4 vCPUs (Intel Xeon)."]}}